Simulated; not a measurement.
{"film": "amorphous GeO₂", "guest": "Nb", "method": "Plane-wave PAW DFT in our DFT code, at Γ, in fixed periodic cells with one added atom of the guest. Many starts were proposed by a learned potential, and r²SCAN found every structure here, with a cutoff of 330 eV, coarse grids and a held total spin. Energies are single points at those structures, with a free spin and the program's search for lower electronic states, in r²SCAN, r²SCAN+rVV10 and PBEsol at 570 eV, and in HSE06 and DD-PBE0 at 510 eV. (The cutoffs are smooth, and the program's warnings quote their upper ends, 10% higher.) Another method may prefer another site, spin or path than r²SCAN's. DD-PBE0 is PBE0 with 1/ε∞ of exact exchange, here 0.4. A full shell with a wide gap was tested for a magnetic state only in r²SCAN. There is no spin–orbit coupling, and no thermal or zero-point term. A cell's highest filled and lowest empty Kohn–Sham levels are given where they lie at the guest, shifted for its images, which can put them outside the gap.", "cells": "The film is modelled by 6 periodic cells, with no surface, which were chosen from 11 for a low energy and a wide gap. First the learned potential PET-MAD-S 1.6 quenched them from the melt at a median rate of about 60 K/ps, with springs to keep hot anions from pairing. r²SCAN, in an earlier build of our DFT code, then aged each by keeping whichever of over 100 local disturbances lowered it, and r²SCAN+rVV10 relaxed it to zero stress. This record uses 2 of them.", "check_against_measurements": "We found no measured energy of solution or charge level to check these against. Ten ions' bonds in silica, two silicate glasses and As₂Se₃ were a mean of 3.7% from those in X-ray absorption, and mostly too long, which missed our mark of 3%. The measured ions have compensating charges nearby, which these lack, and six are in a glass of another composition.", "known_errors": "Cells scatter by a median 0.14 eV, and in 10 trials another seed's first search moved the stablest energy by a mean of 0.15 eV (each about 6% of a typical one), and at worst by 0.65 eV. In cells four times as large, 9 energies at charge +1 moved by a mean of 0.02 eV (about 1%), 16 at +2 by 0.10 eV (2%), and 10 at higher charges by 0.25 eV (5%), and at worst by 0.53 eV. About a tenth of charged sites have a potential that is centred away from the guest, and can be further off. VASP's r²SCAN, at the same structures, differed from 21 energies of solution by a mean of 0.04 eV (1.5%). A search twice as hard found a site over 0.1 eV lower for 16 of 81 charges, and ended that much higher for 3. Real films have rarer and deeper sites, and other defects, than a few small cells do, and their density may differ.", "film_alone": {"atoms_in_a_cell": {"Ge": 36, "O": 72}, "density_g_per_cm3": 3.45, "r²SCAN_permittivity_at_Γ_as_a_median_of_three_cells": {"static": 5.12, "optical": 2.5}, "gap_at_Γ_eV": {"r²SCAN": 4.08, "r²SCAN+rVV10": 4.04, "PBEsol": 3.39, "HSE06": 5.33, "DD-PBE0": 7.73}}, "definitions": "An energy of solution is that of moving one atom from its own crystal (bcc Nb, relaxed in each semilocal method on a dense mesh), or from the vacuum, to the lowest site found in a cell. Any electrons go to or from the middle of that method's gap. A real contact sets another Fermi level, and each eV higher adds the charge × 1 eV, so a negative energy needn't mean that the metal dissolves. A charge is the whole cell's, and needn't be the guest's oxidation state. Its images are corrected by Kumagai and Oba's scheme. Charges from 0 to +3 were tried. A learned potential relaxed over 100 starts in a cell, in its voids and its bonds, and at each charge r²SCAN relaxed the lowest few and some others. The guest replaces no atom, so a slow reaction with the film could end lower. A charge has values only if r²SCAN leaves no loose electron, hole or spin in the film in at least half of the cells, though the film's own bonds may take up or give a pair of electrons. A level under 0 or over the gap lies in a band. Two of the film's atoms count as bonded up to 0.33 Å over their covalent radii's sum, unless both are Si, Ge, B or P and they share two or more N, O or C neighbours. A bond is listed as broken or made only if their distance also changes by over 0.5 Å, and a metal's contacts with metals, Si or Ge aren't listed.", "stablest_charge_at_mid-gap": {"r²SCAN": "+1", "r²SCAN+rVV10": "+1", "PBEsol": "+1", "HSE06": "+1", "DD-PBE0": "+1"}, "its_mean_energy_of_solution_eV": {"from_its_crystal": {"r²SCAN": -3.91, "r²SCAN+rVV10": -3.97, "PBEsol": -3.74}, "from_the_free_atom": {"r²SCAN": -10.33, "r²SCAN+rVV10": -10.73, "PBEsol": -11.44, "HSE06": -10.02, "DD-PBE0": -9.54}}, "references'_moments_μB": {"the_free_atom": 5.0}, "mean_charge_levels_over_the_valence_edge_eV": {"r²SCAN": {"+3/+1": 1.32, "+1/0": 3.81}, "r²SCAN+rVV10": {"+3/+1": 1.31, "+1/0": 3.78}, "PBEsol": {"+3/+1": 1.15, "+1/0": 3.33}, "HSE06": {"+3/+1": 2.24, "+1/0": 4.78}, "DD-PBE0": {"+3/+1": 3.64, "+1/0": 6.27}}, "methods_agree_on": {"the_stablest_charge": true, "the_sign_from_its_crystal": true, "the_sign_from_the_free_atom": true}, "by_charge": {"0": {"mean_from_its_crystal_eV": {"r²SCAN": -2.15, "r²SCAN+rVV10": -2.2, "PBEsol": -2.1}, "mean_from_the_free_atom_eV": {"r²SCAN": -8.57, "r²SCAN+rVV10": -8.96, "PBEsol": -9.8, "HSE06": -7.9, "DD-PBE0": -7.13}, "r²SCAN_lowest_sites": {"cell 1": {"from_its_crystal_eV": -2.11, "film's_bonds_changed": {"broken": {"Ge–O": 5}, "made": {"Ge–O": 2}}, "neighbours_Å": "O 1.90, O 1.92, O 1.95, O 2.03, O 2.19", "guest's_Bader_charge_e": 2.5, "cell's_moment_μB": 1.0, "guest's_Hirshfeld_moment_μB": 0.77, "highest_filled_level": {"over_the_film's_valence_edge_eV": 3.95, "share_on_the_guest": 0.64}, "atoms_within_3.6_Å_of_the_guest_xyz": "O -1.81 0.50 -0.31; O 0.69 -0.97 1.51; O 0.50 1.70 0.82; O 1.47 0.23 -1.37; O 0.03 -1.77 -1.29; Ge 0.77 1.97 2.51; Ge 1.68 -1.49 -2.43; Ge -1.51 -2.56 -1.52; Ge 2.13 -0.70 2.49; Ge 2.77 1.44 -1.26; Ge -3.35 0.65 0.53; O -2.25 -2.63 0.05"}, "cell 2": {"from_its_crystal_eV": -2.18, "film's_bonds_changed": {"broken": {"Ge–O": 5}, "made": {"Ge–O": 2}}, "neighbours_Å": "O 1.88, O 1.91, O 1.91, O 2.00, O 2.10, O 2.21", "guest's_Bader_charge_e": 2.89, "cell's_moment_μB": 1.0, "guest's_Hirshfeld_moment_μB": 0.05, "atoms_within_3.6_Å_of_the_guest_xyz": "O 0.35 -1.78 -0.49; O 1.87 0.26 0.26; O -0.36 -0.26 1.86; O 0.07 0.78 -1.84; O -1.99 -0.41 -0.54; O -0.76 2.06 0.27; Ge 0.56 -1.19 3.04; Ge 1.04 0.17 -3.15; Ge 0.28 -2.68 -2.00; Ge 3.03 -0.49 1.37; Ge -2.33 -1.39 -2.00; Ge -0.14 3.25 -1.25; Ge -1.64 2.60 1.71"}}}, "+1": {"mean_from_its_crystal_eV": {"r²SCAN": -3.91, "r²SCAN+rVV10": -3.97, "PBEsol": -3.74}, "mean_from_the_free_atom_eV": {"r²SCAN": -10.33, "r²SCAN+rVV10": -10.73, "PBEsol": -11.44, "HSE06": -10.02, "DD-PBE0": -9.54}, "r²SCAN_lowest_sites": {"cell 1": {"from_its_crystal_eV": -3.77, "charge_correction_in_that_eV": 0.36, "film's_bonds_changed": {"broken": {"Ge–O": 9}, "made": {"Ge–O": 6}}, "neighbours_Å": "O 1.85, O 1.87, O 1.89, O 2.11, O 2.14, O 2.25", "guest's_Bader_charge_e": 2.87, "cell's_moment_μB": 0, "lowest_empty_level": {"over_the_film's_valence_edge_eV": 3.63, "share_on_the_guest": 0.39}, "atoms_within_3.6_Å_of_the_guest_xyz": "O -1.31 -0.50 -1.21; O 0.29 -1.72 0.66; O -0.88 0.74 1.51; O 1.87 0.09 -0.98; O 0.11 1.83 -1.11; O 1.59 0.72 1.43; Ge 0.39 1.33 2.61; Ge 2.98 0.28 0.40; Ge 1.38 1.26 -2.59; Ge -2.99 -0.93 -1.49; Ge 0.20 -3.49 0.52"}, "cell 2": {"from_its_crystal_eV": -4.05, "charge_correction_in_that_eV": 0.34, "film's_bonds_changed": {"broken": {"Ge–O": 5}, "made": {"Ge–O": 1}}, "neighbours_Å": "O 1.88, O 1.91, O 1.91, O 1.99, O 2.10, O 2.21", "guest's_Bader_charge_e": 2.92, "cell's_moment_μB": 0, "atoms_within_3.6_Å_of_the_guest_xyz": "O 0.34 -1.78 -0.49; O 1.87 0.25 0.26; O -0.34 -0.26 1.86; O 0.07 0.77 -1.84; O -1.99 -0.42 -0.53; O -0.77 2.05 0.26; Ge 0.57 -1.20 3.03; Ge 1.04 0.16 -3.15; Ge 0.28 -2.68 -2.00; Ge 3.03 -0.50 1.36; Ge -2.33 -1.39 -1.99; Ge -0.16 3.25 -1.27; Ge -1.66 2.59 1.70"}}}, "+2": {"mean_from_its_crystal_eV": {"r²SCAN": -2.82, "r²SCAN+rVV10": -2.87, "PBEsol": -2.76}, "mean_from_the_free_atom_eV": {"r²SCAN": -9.24, "r²SCAN+rVV10": -9.63, "PBEsol": -10.46, "HSE06": -9.29, "DD-PBE0": -9.1}, "r²SCAN_lowest_sites": {"cell 1": {"from_its_crystal_eV": -2.89, "charge_correction_in_that_eV": 1.24, "film's_bonds_changed": {"broken": {"Ge–O": 4}, "made": {"Ge–O": 4}}, "neighbours_Å": "O 1.84, O 1.84, O 1.88, O 1.89, O 2.40", "guest's_Bader_charge_e": 2.84, "cell's_moment_μB": 1.0, "guest's_Hirshfeld_moment_μB": 0.02, "atoms_within_3.6_Å_of_the_guest_xyz": "O -0.50 -1.68 -0.57; O 0.80 -0.48 1.59; O 1.15 0.34 -1.45; O -1.65 0.91 0.13; O 0.82 2.16 0.64; Ge 2.94 0.18 -1.49; Ge 2.18 -0.21 2.69; Ge -1.48 -2.62 -1.76; O -2.44 -0.94 -2.36; Ge 0.84 2.45 2.43; Ge -3.26 1.15 0.86; Ge 2.19 2.83 -0.30; O -0.49 1.60 3.18"}, "cell 2": {"from_its_crystal_eV": -2.74, "charge_correction_in_that_eV": 1.21, "film's_bonds_changed": {"broken": {"Ge–O": 2}}, "neighbours_Å": "O 1.83, O 1.91, O 2.11, O 2.18, O 2.35, O 2.40", "guest's_Bader_charge_e": 2.49, "cell's_moment_μB": 1.0, "guest's_Hirshfeld_moment_μB": 0.79, "highest_filled_level": {"over_the_film's_valence_edge_eV": 1.56, "share_on_the_guest": 0.65}, "atoms_within_3.6_Å_of_the_guest_xyz": "O 0.11 0.41 -1.78; O 0.45 -1.83 0.30; O 1.92 0.80 0.32; O -0.21 1.95 0.94; O -1.39 -0.53 1.81; O -2.28 -0.57 -0.50; Ge 1.55 2.70 0.66; O 1.12 -0.30 2.98; Ge -2.64 -1.54 0.94; Ge -3.16 0.97 -0.77; Ge -0.43 -1.11 3.19; Ge 1.00 0.03 -3.26; Ge -0.30 -3.20 1.14; O -2.23 1.68 -2.04; Ge -1.75 2.44 1.73; Ge 3.54 -0.01 0.43"}}}, "+3": {"mean_from_its_crystal_eV": {"r²SCAN+rVV10": -2.55, "PBEsol": -2.63}, "mean_from_the_free_atom_eV": {"r²SCAN": -8.89, "r²SCAN+rVV10": -9.31, "PBEsol": -10.34, "HSE06": -9.17, "DD-PBE0": -9.1}, "r²SCAN_lowest_sites": {"cell 1": {"charge_correction_in_that_eV": 2.53, "film's_bonds_changed": {"broken": {"Ge–O": 4}, "made": {"Ge–O": 3}}, "neighbours_Å": "O 1.83, O 1.86, O 1.87, O 1.91, O 2.33", "guest's_Bader_charge_e": 2.86, "cell's_moment_μB": 0, "atoms_within_3.6_Å_of_the_guest_xyz": "O 0.73 -0.51 1.60; O 1.10 0.42 -1.45; O -1.72 0.72 0.09; O -0.36 -1.75 -0.66; O 0.72 2.11 0.69; Ge 2.90 0.26 -1.48; Ge -1.64 -2.59 -1.44; Ge 2.12 -0.23 2.71; Ge 2.06 2.86 -0.28; Ge 0.70 2.42 2.49; O 3.15 -1.36 -0.97; Ge -3.32 1.14 0.78"}, "cell 2": {"from_its_crystal_eV": -2.57, "charge_correction_in_that_eV": 2.58, "film's_bonds_changed": {"broken": {"Ge–O": 4}, "made": {"Ge–O": 3}}, "neighbours_Å": "O 1.84, O 1.84, O 1.88, O 2.02, O 2.27", "guest's_Bader_charge_e": 2.83, "cell's_moment_μB": 0, "lowest_empty_level": {"over_the_film's_valence_edge_eV": 1.86, "share_on_the_guest": 0.52}, "atoms_within_3.6_Å_of_the_guest_xyz": "O 1.30 1.30 -0.03; O -1.52 0.52 -0.91; O -0.83 -0.26 1.66; O 0.35 -1.98 -0.07; O 0.98 -0.57 -1.96; Ge 1.50 -2.22 -1.45; O -1.22 2.73 0.98; Ge -3.21 -0.03 -0.62; O -2.53 -1.90 -0.97; Ge -2.39 -0.95 2.15; Ge 1.79 2.64 -1.19"}}}}, "doubts": ["The cells are too small for a higher charge, which may be stabler.", "Some of these results are doubtful; see the notes after them."], "notes_on_the_results": {"doubts": ["At charge 0 in cell 2, in r²SCAN, r²SCAN+rVV10, PBEsol and HSE06, an electron lies in the film, away from the guest.", "At charge 0 in cell 2, the program questions the state or energy in HSE06 (gap_may_close).", "At charge 0, the cells' sites rank quite differently in PBEsol and DD-PBE0 than in r²SCAN, so the mean there is probably too high, and its levels unsure.", "At charge +2 in cell 1, in r²SCAN, r²SCAN+rVV10, PBEsol, HSE06 and DD-PBE0, much of the spin lies in the film, away from the guest.", "At charge +2, the cells' sites rank quite differently in DD-PBE0 than in r²SCAN, so the mean there is probably too high, and its levels unsure."]}, "run_times": ["the guest's starting places, by geometry alone, 2 runs: 10 to 18 s each on 4 vCPUs (AMD EPYC 9755).", "relaxations with a learned potential, and not DFT, 16 runs (109 atoms): 6 to 21 s each on one shared H100.", "relaxations at each charge, in r²SCAN at the searches' cutoff, in our DFT code, 2 runs (109 atoms): 203 to 207 s each on one H100.", "single points in r²SCAN, then r²SCAN+rVV10, then PBEsol, with the search for lower states, in our DFT code, 10 runs (108 to 109 atoms): 54 to 590 s each on 8 vCPUs (AMD EPYC, AMD EPYC 9755).", "single points in HSE06, then DD-PBE0, with the search for lower states, in our DFT code, 2 runs (108 atoms): 15 s each on one H200.", "relaxations at each charge, in r²SCAN at the searches' cutoff, in our DFT code, 2 runs (109 atoms): 856 to 1,029 s each on 4 vCPUs (AMD EPYC 9755).", "single points in HSE06, then DD-PBE0, with the search for lower states, in our DFT code, 8 runs (109 atoms): 31 to 134 s each on one H100.", "relaxations of the film with the guest taken out, in r²SCAN at the searches' cutoff, in our DFT code, 2 runs (108 atoms): 1,224 to 1,240 s each on 4 vCPUs (AMD EPYC 9755).", "single points in r²SCAN, with the search for lower states, in our DFT code, 2 runs (108 atoms): 217 to 270 s each on 8 vCPUs (AMD EPYC 9755).", "the free atom in r²SCAN, in our DFT code (1 atoms): 62 s on 8 vCPUs (AMD EPYC).", "the free atom in r²SCAN+rVV10, in our DFT code (1 atoms): 88 s on 8 vCPUs (AMD EPYC).", "the free atom in PBEsol, in our DFT code (1 atoms): 135 s on 8 vCPUs (AMD EPYC).", "the free atom in HSE06, in our DFT code (1 atoms): 79 s on 8 vCPUs (AMD EPYC).", "the free atom in DD-PBE0, in our DFT code (1 atoms): 199 s on 8 vCPUs (AMD EPYC 9755).", "the guest's own crystal, relaxed in r²SCAN, in our DFT code (1 atoms): 11 s on 8 vCPUs (AMD EPYC).", "the guest's own crystal, relaxed in r²SCAN+rVV10, in our DFT code (1 atoms): 13 s on 8 vCPUs (AMD EPYC).", "the guest's own crystal, relaxed in PBEsol, in our DFT code (1 atoms): 10 s on 8 vCPUs (AMD EPYC)."]}